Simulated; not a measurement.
{"formula": "Ti8IrPd3", "space_group": "P4/mmm", "property": "optical response and colour of a metal", "method": {"name": "r²SCAN", "program": "dft", "known_error": "In our tests on 21 metals, its reflectance near 633 nm missed the measured one by 4 percentage points in the median, but by 19 to 28 in copper, TiN and AuAl₂, and in an earlier test by 38 in VN."}, "notes": ["The spectrum is that of independent particles, without local fields or spin–orbit coupling. The free electrons' damping isn't calculated, but taken as 0.1 eV. The transitions between bands are smeared by 0.1 eV, and their lifetimes, which would smooth peaks and dips, are left out.", "A reflectance is a flat surface's at normal incidence, and the colour is that of its mirror reflection in daylight. They and ε are means over polarisations. The film is free-standing and has that mean ε, and the sunlight is AM1.5G. The sphere is far smaller than the wavelength, and a value for a range is a mean over photon energy.", "The lowest plasmon is taken as the first energy at which ε₁ rises through zero with an ε₂ under 2, or under 5 if that zero is sharp. The strongest peak of energy loss can lie far higher. Over 8 eV ε₁ often grazes zero, so the plasmon can be many eV wide, and another zero could have counted. Its energy hasn't been tested against measurement."], "values": {"unscreened_plasma_energy_of_free_electrons_eV": 3.95, "least_unscreened_plasma_energy_over_polarisations_eV": 2.62, "polarisation_of_plasmon_and_onset": "across c", "lowest_plasmon_eV": 11.22, "interband_onset_eV": null, "reflectance_percent": {"450 nm": 56, "550 nm": 61, "633 nm": 60, "650 nm": 60}, "permittivity_at_633_nm": {"ε1": -1.4, "ε2": 28}, "interband_ε2": {"0.5 eV": 38, "0.75 eV": 46, "1 eV": 39, "1.25 eV": 36, "1.5 eV": 36, "2 eV": 28, "3 eV": 12, "5 eV": 11}, "plasmonic_quality_−ε1/ε2_at_633_nm": 0.05, "colour_CIELAB": {"L*": 82, "a*": -2, "b*": 4, "C*": 4}, "sunlight_absorbed_by_an_opaque_piece_percent": 40, "daylight_through_a_10_nm_film_percent": 17, "width_of_hyperbolic_range_eV": 0.0, "absorption_of_a_small_sphere_in_water_um2_per_um3": {"400 to 700 nm": 14, "700 to 1350 nm": 3.9}, "mean_interband_ε2_from_800_to_2500_nm": 39}, "structure": {"cell": {"a": 3.083, "c": 19.893}, "sites": [["Ti", "2g", 0, 0, 0.1655], ["Ti", "2g", 0, 0, 0.3309], ["Ti", "2h", 0.5, 0.5, 0.0794], ["Ti", "2h", 0.5, 0.5, 0.4174], ["Ir", "1a", 0, 0, 0], ["Pd", "1b", 0, 0, 0.5], ["Pd", "2h", 0.5, 0.5, 0.2482]], "relaxed_in": "r²SCAN", "starting_structure": "a guess, made by putting other elements into another crystal's structure, and relaxing or resizing it with learned potentials"}, "ground_state": {"method": "r²SCAN", "program": "dft", "energy_above_hull_meV_per_atom": 4, "magnetic_order": "none"}, "notes_on_the_results": {"notes": ["The free electrons' plasma energy is 3.95 eV (4.5 across c and 2.6 along c). The plasmon is given for light polarised across c, where the crystal conducts best. That polarisation's ε₁ first rises through zero at 0.62 eV, but with an ε₂ of 49 that is too damped to count as a plasmon. The lowest zero that is sharp, or has little loss, is the plasmon at 11.22 eV.", "Up to 8 eV, the mean ε₂ of the transitions between bands has a local peak of 15 at 3.9 eV. For light polarised across c, the ε₂ of the transitions between bands is already over 1 at 0.3 eV, the lowest energy that is looked at, so no onset is given. A clear window, in which it stays under 1 just above the plasmon, is looked for only where the plasmon lies under 5 eV.", "At 633 nm, by axis, ε is −4.7 + 32i across c and 5.3 + 22i along c. Depending on the polarisation, it reflects 63% across c and 52% along c, a contrast of 11 points.", "The absorption of a small sphere of it in water has no strong, clear peak between 0.5 and 5 eV, but rises to 45 μm² per μm³ by 5 eV. The sphere's plasmon needs ε₁ near −3.5 and a small ε₂.", "From 1.62 eV to 3.26 eV, ε₁ is negative for one polarisation and positive for another, and that is the widest of several such stretches. But to count as hyperbolic it has to be larger in size than ε₂ in both, and no such range is 0.05 eV wide. Within that stretch it comes nearest at 2.04 eV, where ε is −5.5 + 31i across c and 4.4 + 23i along c."]}, "run_times": {"this_property": ["r²SCAN single point with independent-particle optics (12 atoms, 392 k-points, 205 bands, k·p interpolation between the k-points): 2.5 min on 4 vCPUs (AMD EPYC)."]}}